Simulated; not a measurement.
{"formula": "Ca3Ag2Al9", "space_group": "Immm", "property": "optical response and colour of a metal", "method": {"name": "r²SCAN", "program": "dft", "known_error": "In our tests on 21 metals, its reflectance near 633 nm missed the measured one by 4 percentage points in the median, but by 19 to 28 in copper, TiN and AuAl₂, and in an earlier test by 38 in VN."}, "notes": ["The spectrum is that of independent particles, without local fields or spin–orbit coupling. The free electrons' damping isn't calculated, but taken as 0.1 eV. The transitions between bands are smeared by 0.1 eV, and their lifetimes, which would smooth peaks and dips, are left out.", "A reflectance is a flat surface's at normal incidence, and the colour is that of its mirror reflection in daylight. They and ε are means over polarisations. The film is free-standing and has that mean ε, and the sunlight is AM1.5G. The sphere is far smaller than the wavelength, and a value for a range is a mean over photon energy. The dip is the lowest clear local minimum from 390 to 750 nm, and its place is only rough.", "The lowest plasmon is taken as the first energy at which ε₁ rises through zero with an ε₂ under 2, or under 5 if that zero is sharp. The strongest peak of energy loss can lie far higher. Over 8 eV ε₁ often grazes zero, so the plasmon can be many eV wide, and another zero could have counted. Its energy hasn't been tested against measurement."], "values": {"unscreened_plasma_energy_of_free_electrons_eV": 3.31, "least_unscreened_plasma_energy_over_polarisations_eV": 2.79, "polarisation_of_plasmon_and_onset": "along a", "lowest_plasmon_eV": 13.37, "interband_onset_eV": null, "reflectance_percent": {"450 nm": 63, "550 nm": 61, "633 nm": 63, "650 nm": 64}, "permittivity_at_633_nm": {"ε1": -6.1, "ε2": 28}, "dip_in_reflectance": {"wavelength_nm": 530, "reflectance_percent": 60}, "interband_ε2": {"0.5 eV": 42, "0.75 eV": 43, "1 eV": 34, "1.25 eV": 39, "1.5 eV": 46, "2 eV": 27, "3 eV": 17, "5 eV": 4.2}, "plasmonic_quality_−ε1/ε2_at_633_nm": 0.22, "colour_CIELAB": {"L*": 83, "a*": 2, "b*": -2, "C*": 3}, "sunlight_absorbed_by_an_opaque_piece_percent": 37, "daylight_through_a_10_nm_film_percent": 17, "width_of_hyperbolic_range_eV": 0.0, "absorption_of_a_small_sphere_in_water_um2_per_um3": {"400 to 700 nm": 11, "700 to 1350 nm": 3.5}, "mean_interband_ε2_from_800_to_2500_nm": 40}, "structure": {"cell": {"a": 4.431, "b": 9.861, "c": 12.829}, "sites": [["Ca", "2a", 0, 0, 0], ["Ca", "4i", 0, 0, 0.2969], ["Ag", "4h", 0, 0.184, 0.5], ["Al", "2d", 0.5, 0, 0.5], ["Al", "8l", 0, 0.2817, 0.1409], ["Al", "8l", 0, 0.3656, 0.3451]], "relaxed_in": "r²SCAN", "starting_structure": "a calculated one from the Alexandria database"}, "ground_state": {"method": "r²SCAN", "program": "dft", "energy_above_hull_meV_per_atom": 22, "magnetic_order": "none"}, "notes_on_the_results": {"notes": ["The free electrons' plasma energy is 3.31 eV (4.1 along a, 2.8 along b and 2.9 along c). The plasmon is given for light polarised along a, where the crystal conducts best. That polarisation's ε₁ first rises through zero at 1.01 eV, but with an ε₂ of 24 that is too damped to count as a plasmon. The lowest zero that is sharp, or has little loss, is the plasmon at 13.37 eV.", "Up to 8 eV, the mean ε₂ of the transitions between bands has a local peak of 47 at 1.5 eV. For light polarised along a, the ε₂ of the transitions between bands is already over 1 at 0.3 eV, the lowest energy that is looked at, so no onset is given. A clear window, in which it stays under 1 just above the plasmon, is looked for only where the plasmon lies under 5 eV.", "At 633 nm, by axis, ε is 2.1 + 26i along a, −11 + 26i along b and −9.8 + 32i along c. Depending on the polarisation, it reflects 57% along a, 66% along b and 67% along c, a contrast of 10 points.", "The absorption of a small sphere of it in water has no strong, clear peak between 0.5 and 5 eV, but rises to 111 μm² per μm³ by 5 eV. The sphere's plasmon needs ε₁ near −3.5 and a small ε₂.", "From 1.51 eV to 2.19 eV, ε₁ is negative for one polarisation and positive for another, and that is the widest of several such stretches. But to count as hyperbolic it has to be larger in size than ε₂ in both, and no such range is 0.05 eV wide. Within that stretch it comes nearest at 1.72 eV, where ε is 2.7 + 28i along a, −14 + 39i along b and −2.3 + 38i along c."]}, "run_times": {"this_property": ["r²SCAN single point with independent-particle optics (14 atoms, 288 k-points, 144-point k-mesh for the optics, 145 bands, k·p interpolation between the k-points): 31 s on 16 vCPUs (AMD EPYC)."]}}